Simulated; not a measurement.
{"material": "amorphous Ge₃₄As₃₀Se₃₆", "family": "selector and phase-change alloys", "design": {"base": "Se", "second": "As", "second_percent": 30, "third": "Ge", "third_percent": 34, "fourth": null, "fourth_percent": 0}, "nominal_atomic_percent": {"As": 30.0, "Ge": 34.0, "Se": 36.0}, "method": "One cell of this glass, which learned potentials quenched from the melt and DFT then relaxed. One cell's values scatter about the glass's. The melts were cooled under a load, which was chosen to bring six trial glasses near their measured densities. So fast a quench leaves more disorder than a real glass has, and the composition may really crystallise or unmix. VASP then calculated the cells in r²SCAN+rVV10 at one k-point, without spin. A cell counts as relaxed if no force is over 0.15 eV/Å. A learned potential proposes how the ions follow a strain or a field, and directions in which it slides are pinned. That can leave one cell's modulus a fifth too high. The moduli are Voigt's averages, an upper bound. Neighbours are counted within 0.4 Å of the sum of their covalent radii but not across four-membered rings, and their means are over the atoms. The mean bond length averages each kind of bond's median. The formation energy is from the elements' crystals and molecules, whose runs had their own cutoff and k-meshes, with no correction. The electrons' responses are plain r²SCAN's. The spectrum is of independent electrons on a finer mesh, with the empty bands raised by HSE06's shift. Tauc's line is fitted where α is 100,000 to 400,000 per cm. The index is at 1550 nm, from that spectrum alone. The index leaves out the defects' absorption, below the Tauc gap or under 0.25 eV in r²SCAN. A nearly gapless cell's index can be a fifth from the others'.", "check_against_measurements": {"summary": "Against measurements on chalcogenide films and glasses, this method's mean error, and its root-mean-square error in a change, were: density 3% low and 4% (32 cases, and 1 with no value); Young's modulus 14% low and 20% (32 cases); index 7% high and 11% (18 cases); dielectric constant κ 4% high and 24% (8 cases, and 2 with no value); Tauc gap 22% low and 29% (27 cases). Over amorphous materials of all sorts, they were 1% high and 2% for 50 bond lengths, and 1% high and 13% for 53 coordination numbers. Between like materials the Tauc gap did no better than predicting no change. There were too few cases to judge dielectric constant κ. No formation energy or thermal conductivity was compared.", "properties": {"density": {"bar": "met", "least_change_taken_as_resolved": "10%"}, "Young's modulus": {"bar": "missed, with an error in a change of 20%, against a bar of 13% and 44% for predicting no change", "least_change_taken_as_resolved": "22%"}, "refractive index": {"bar": "missed, with an error in a change of 11%, against a bar of 3.5% and 22% for predicting no change", "least_change_taken_as_resolved": "13%"}, "mean bond length": {"bar": "missed, with an error in a change of 2.7% among films, against a bar of 2% and 22% for predicting no change", "least_change_taken_as_resolved": "4%"}, "mean coordination number": {"bar": "missed, with an error in a change of 13% (15% among films), against a bar of 10% and 69% for predicting no change", "least_change_taken_as_resolved": "17%"}}, "failed": {"Tauc gap, between like materials": "an error in a change of 29%, against a bar of 9% and 24% for predicting no change"}}, "atoms_in_the_cell": {"As": 30, "Ge": 34, "Se": 36}, "density_g_per_cm3": 4.66, "youngs_modulus_gpa": 26.147, "mean_coordination": 3.0, "mean_bond_length_angstrom": 2.45, "formation_energy_ev_per_atom": -0.055, "static_dielectric_constant": 14.397, "refractive_index": 3.332, "tauc_gap_ev": 1.091, "bulk_modulus_gpa": 18.753, "shear_modulus_gpa": 10.313, "electronic_dielectric_constant": 9.822, "hse06_gap_between_levels_at_gamma_ev": 0.844, "failures": [], "structure_from_the_learned_potential": {"cubic_cell_side_angstrom": 13.866, "positions_angstrom": {"As": [[13.467, 3.557, 2.715], [2.624, 10.901, 10.182], [10.967, 5.945, 0.279], [3.957, 6.332, 8.19], [3.911, 2.365, 3.503], [7.559, 8.25, 4.734], [2.669, 8.861, 2.095], [5.09, 8.589, 1.388], [1.973, 4.878, 7.682], [11.004, 13.431, 7.08], [8.891, 12.093, 4.337], [6.25, 10.739, 1.857], [4.058, 9.914, 5.019], [10.293, 1.673, 8.085], [11.462, 13.025, 11.01], [3.252, 12.32, 0.044], [3.579, 0.833, 13.473], [0.285, 6.658, 7.766], [2.472, 10.978, 3.424], [13.493, 10.727, 13.563], [0.732, 0.068, 8.608], [2.507, 9.533, 12.245], [8.777, 12.398, 6.79], [5.52, 11.759, 12.999], [13.844, 2.271, 9.402], [13.124, 7.108, 0.551], [6.77, 10.548, 4.296], [3.122, 7.756, 4.315], [4.242, 12.195, 2.279], [12.368, 5.279, 6.712]], "Ge": [[13.502, 12.928, 12.445], [3.872, 4.518, 13.152], [7.774, 10.534, 10.473], [11.641, 1.444, 10.137], [5.108, 2.98, 5.646], [1.595, 13.14, 10.788], [5.273, 0.354, 3.357], [11.224, 10.687, 0.694], [5.979, 1.031, 13.82], [3.763, 0.586, 10.994], [5.615, 1.268, 9.26], [0.394, 4.95, 0.845], [5.493, 6.852, 4.557], [4.645, 12.154, 10.762], [8.464, 7.323, 12.506], [7.979, 4.356, 4.66], [10.883, 10.668, 4.306], [4.914, 9.416, 12.876], [3.143, 13.648, 6.322], [9.195, 10.039, 7.266], [12.443, 2.822, 7.391], [12.601, 12.534, 8.816], [11.484, 0.292, 4.615], [4.539, 4.969, 10.148], [11.715, 0.543, 1.928], [7.616, 3.462, 12.101], [9.587, 9.503, 13.123], [5.444, 5.345, 6.489], [0.953, 10.726, 6.325], [13.574, 7.472, 12.004], [11.851, 4.598, 12.301], [13.721, 5.038, 4.675], [0.848, 8.156, 5.803], [11.16, 4.131, 2.021]], "Se": [[9.761, 9.664, 9.52], [2.27, 0.832, 4.239], [6.479, 8.605, 11.119], [10.344, 3.199, 11.133], [10.848, 8.96, 5.994], [12.795, 12.069, 4.299], [13.778, 0.301, 0.587], [3.284, 10.169, 7.243], [2.155, 4.581, 5.287], [2.742, 5.274, 1.201], [6.404, 11.901, 9.145], [5.824, 3.451, 0.224], [13.801, 3.426, 12.936], [10.204, 2.275, 0.992], [5.486, 13.214, 5.477], [12.741, 9.636, 11.577], [8.497, 11.557, 12.431], [10.232, 4.851, 4.12], [11.192, 9.183, 2.523], [6.366, 5.186, 3.063], [7.073, 8.979, 6.985], [7.17, 0.366, 1.91], [7.524, 0.979, 12.042], [10.133, 12.712, 1.194], [3.862, 2.01, 7.493], [12.318, 6.117, 10.544], [2.742, 3.761, 11.2], [5.163, 6.209, 12.118], [13.311, 1.711, 5.478], [1.993, 7.372, 11.36], [13.414, 10.373, 8.367], [7.342, 2.133, 5.263], [7.823, 5.475, 6.76], [8.07, 8.361, 0.832], [13.512, 7.296, 3.93], [6.461, 3.607, 9.752]]}}, "structure_relaxed_by_dft": {"cubic_cell_side_angstrom": 13.915, "positions_angstrom": {"As": [[13.445, 3.543, 2.722], [2.604, 10.957, 10.165], [10.994, 6.019, 0.287], [3.999, 6.327, 8.225], [3.737, 2.125, 3.682], [7.644, 8.251, 4.756], [2.651, 8.766, 2.09], [5.084, 8.557, 1.391], [1.985, 4.895, 7.69], [10.954, 13.557, 7.049], [8.893, 12.126, 4.274], [6.292, 10.686, 1.837], [4.031, 9.956, 5.017], [10.259, 1.745, 8.126], [11.517, 13.117, 10.984], [3.236, 12.355, 0.05], [3.593, 0.83, 13.522], [0.289, 6.692, 7.734], [2.369, 10.923, 3.367], [13.599, 10.846, 13.533], [0.676, 0.149, 8.518], [2.472, 9.651, 12.279], [8.77, 12.406, 6.759], [5.486, 11.814, 13.032], [13.87, 2.338, 9.405], [13.188, 7.089, 0.511], [6.854, 10.565, 4.296], [3.13, 7.761, 4.34], [4.203, 12.106, 2.289], [12.394, 5.316, 6.707]], "Ge": [[13.623, 13.025, 12.379], [3.903, 4.471, 13.21], [7.832, 10.573, 10.522], [11.659, 1.5, 10.145], [5.127, 2.931, 5.659], [1.602, 13.241, 10.687], [5.208, 0.199, 3.396], [11.351, 10.853, 0.665], [5.997, 0.974, 13.866], [3.803, 0.596, 11.01], [5.807, 1.296, 9.444], [0.381, 4.91, 0.846], [5.508, 6.898, 4.55], [4.662, 12.186, 10.761], [8.55, 7.473, 12.615], [7.981, 4.349, 4.644], [10.942, 10.79, 4.249], [4.883, 9.464, 12.937], [3.476, 13.578, 6.712], [9.248, 10.071, 7.283], [12.426, 2.877, 7.422], [12.59, 12.646, 8.76], [11.379, 0.456, 4.596], [4.601, 4.959, 10.201], [11.85, 0.658, 1.888], [7.726, 3.504, 12.274], [9.666, 9.654, 13.204], [5.437, 5.345, 6.461], [0.902, 10.772, 6.32], [13.605, 7.522, 12.015], [11.843, 4.638, 12.353], [13.751, 5.001, 4.688], [0.781, 8.182, 5.751], [11.142, 4.196, 2.046]], "Se": [[9.818, 9.686, 9.55], [2.271, 0.592, 4.738], [6.508, 8.647, 11.22], [10.339, 3.271, 11.107], [10.84, 9.009, 5.881], [12.764, 12.306, 4.342], [0.058, 0.281, 0.49], [3.183, 10.077, 7.223], [2.152, 4.536, 5.299], [2.741, 5.102, 1.239], [6.486, 11.95, 9.168], [5.826, 3.393, 0.311], [13.756, 3.384, 13.002], [10.163, 2.367, 0.994], [5.653, 13.239, 5.554], [12.737, 9.678, 11.61], [8.546, 11.67, 12.459], [10.21, 4.979, 4.131], [11.483, 9.329, 2.491], [6.325, 5.18, 3.078], [7.142, 8.964, 7.016], [7.111, 0.195, 1.918], [7.637, 1.002, 12.14], [10.235, 12.866, 1.178], [4.042, 2.029, 7.641], [12.368, 6.126, 10.569], [2.765, 3.762, 11.23], [5.187, 6.184, 12.196], [13.296, 1.725, 5.552], [2.012, 7.443, 11.466], [13.37, 10.457, 8.359], [7.37, 2.1, 5.181], [7.824, 5.423, 6.773], [8.218, 8.519, 0.934], [13.579, 7.235, 3.867], [6.582, 3.668, 9.868]]}}, "run_times": ["melt and quench on a learned NEP in LAMMPS, and an anneal on PET-MAD-S 1.6, 6 runs (100 atoms): 1,169 to 1,237 s each on 4 vCPUs (AMD EPYC).", "r²SCAN+rVV10 relaxation in VASP, 6 runs (100 atoms): 364 to 1,010 s each on 16 vCPUs (AMD EPYC).", "r²SCAN response to a field in VASP, 4 runs (100 atoms): 1,515 to 2,837 s each on 16 vCPUs (AMD EPYC, Intel Xeon).", "r²SCAN+rVV10 force constants in VASP, 4 runs (100 atoms): 293 to 805 s each on 16 vCPUs (AMD EPYC, Intel Xeon).", "r²SCAN+rVV10 elastic constants in VASP, 6 runs (100 atoms): 921 to 1,264 s each on 16 vCPUs (AMD EPYC).", "HSE06 levels in VASP, 4 runs (100 atoms): 172 to 192 s each on 16 vCPUs (AMD EPYC, Intel Xeon).", "r²SCAN optical spectrum in VASP, 4 runs (100 atoms): 429 to 791 s each on 16 vCPUs (AMD EPYC, Intel Xeon)."]}